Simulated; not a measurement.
{"formula": "AgCuS", "space_group": "Pnma", "property": "point defect", "of": {"defect": "Cu vacancy"}, "method": {"name": "HSE06 supercell at one k-point, with the atoms held where r²SCAN left them after a search in PBEsol, and corrected for its size", "program": "VASP 6.6.1, with our DFT code for the band gap and the permittivities, and pydefect 0.10.1 for the correction"}, "notes": ["A shallow level's depth isn't the hybrid's own, since the model takes its mass and permittivity from the study in r²SCAN.", "The remaining notes are on the crystal's structure and ground state.", "A measured crystal that otherwise matches it is reported with a distortion to a lower symmetry, which the calculated one lacks.", "r²SCAN puts Cu's and Ag's filled d levels too high, so such a compound's gap is typically 0.6 to 1.1 eV too narrow, and can close."], "caution": "Some of these results are doubtful; see the notes after them.", "structure": {"cell": {"a": 8.156, "b": 3.98, "c": 6.577}, "sites": [["Ag", "4c", 0.0127, 0.25, 0.1787], ["Cu", "4c", 0.24, 0.25, 0.8015], ["S", "4c", 0.2268, 0.25, 0.4519]], "relaxed_in": "r²SCAN", "starting_structure": "a measured one from the Crystallography Open Database"}, "values": {"host_band_gap_eV": 1.22, "stable_charges": [0, -1], "transition_levels": [{"charges": "0/-1", "above_valence_band_eV": 0.03, "below_conduction_band_eV": 1.19, "kind": "shallow acceptor"}]}, "ground_state": {"method": "r²SCAN", "program": "our DFT code", "energy_above_hull_meV_per_atom": 17, "magnetic_order": "none"}, "notes_on_the_results": {"notes": ["Charges from +1 to −1 were calculated, in a supercell of 48 atoms whose images lie 10.3 Å apart. There, at one mean-value k-point, away from Γ, VASP relaxed seven defect structures with PBEsol, and then, with r²SCAN, the best at each charge that the defect held. A relaxation stops, often at its first step in the second functional, once it is predicted to gain under 4 meV more in the first or 8 meV in the second, and that gain is counted. One that runs out of steps may have up to 50 meV left. The size correction (after Kumagai and Oba) uses a static permittivity of 12 to 22 by axis. Of two sites it is on the one that is lowest at a charge of −1, by 0.01 eV in PBEsol. Its other charges were started only there, and on another site its levels may differ.", "VASP then ran HSE06 on two of the defect's structures and on the perfect cell, with the atoms held. Those are the states that were stable in r²SCAN or might become so, and the hybrid hasn't tested any other charge. The valence-band top is the perfect cell's highest level, moved by r²SCAN's step from its k-point to the true top, and the gap of 1.2 eV is HSE06's by our DFT code.", "As the Fermi level rises through the gap, the defect's charge goes from 0 to −1. (0/−1) is shallow: no deeper state of its hole was found, and a hydrogen-like model with a calculated band mass of 0.58 free-electron masses binds it by roughly 0.033 eV. No positive state was found to be stable in the gap.", "Counting from the valence-band top, the study from r²SCAN's energies, in the same gap, has (0/−1) shallow, about 0.033 eV from the valence-band top by a hydrogen-like model.", "At a charge of −1, its 3 nearest S (at first 2.24 to 2.30 Å away) move about 0.05 Å inwards.", "In HSE06 some of the charge is in a band at a charge of 0, so that state is left out.", "These further numbers aren't settled. A state at a charge of 0 isn't counted, since some of the charge is in a band. If it is counted, then by HSE06's own states, at 0 and −1, (0/−1) lies 0.02 eV above the valence-band top. The energy of so spread a hole depends on the cell. At its one k-point, the perfect crystal's highest filled level lies 0.36 eV below the valence-band top, and the hole gains up to 0.15 eV by exchange with itself.", "The remaining notes are on the crystal's structure and ground state.", "The crystal's relaxation began in space group Pmc2_1 with 12 atoms in the primitive cell, and ended within 0.03 Å of the higher symmetry of space group Pnma."], "on_the_method": {"known_error": "This sort of defect wasn't checked systematically, but donors' levels deeper than 0.1 eV were 0.3 eV from measured ones on average, and anion vacancies' 0.5 eV."}}, "run_times": {"this_property": ["Our DFT code, r²SCAN single point, 2 runs (12 atoms): 11 s (54 k-points) and 27 s (200 k-points) on 4 vCPUs (AMD EPYC).", "Our DFT code, HSE06 single point with band energies (12 atoms, 72 k-points, bands at 2 k-points): 1.9 min on 16 vCPUs (AMD EPYC).", "Our DFT code, r²SCAN single point with band energies (12 atoms, 108 k-points, bands at 4 k-points): 17 s on 4 vCPUs (AMD EPYC).", "Our DFT code, r²SCAN DFPT Γ-point phonons, permittivity and Born charges with their ground state (12 atoms, 200 k-points, further k-points of its own for the field's response): 2.9 min on 16 vCPUs (AMD EPYC).", "pydefect, finite-size charge corrections, 7 runs: 2 to 3 s each on 4 vCPUs (AMD EPYC), summing to 16 s.", "Its runs, timed or not, include those on the perfect crystal, and the semilocal search for the defect's structures."]}}